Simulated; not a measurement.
{"formula": "Ba5SnTe6", "space_group": "C2/m", "property": "point defect", "of": {"defect": "N on Te's site", "site": ["Te", "4i", 0.2618, 0, 0.7429]}, "method": {"name": "HSE06 supercell at one k-point, with the atoms held where r²SCAN+rVV10 left them after a search in PBEsol, and corrected for its size", "program": "VASP 6.6.1, with our DFT code for the band gap and the permittivities, and pydefect 0.10.1 for the correction", "known_error": "Only two deep acceptors' levels were checked, which were 0.06 and 0.13 eV deeper than measured; it binds localised holes less deeply than our study in r²SCAN, by up to 2 eV in the widest gaps."}, "notes": ["Charges from +3 to −1 were calculated, in a supercell of 48 atoms whose images lie 12.9 Å apart. There, at one mean-value k-point, away from Γ, VASP relaxed 18 defect structures with PBEsol, and then, with r²SCAN+rVV10, the best at each charge that the defect held. A relaxation stops, often at its first step in the second functional, once it is predicted to gain under 4 meV more in the first or 8 meV in the second, and that gain is counted. One that runs out of steps may have up to 50 meV left. The size correction (after Kumagai and Oba) uses a static permittivity of 24 to 33 by axis. Of two sites it is on the one that is lowest at a charge of −1, by 0.03 eV in PBEsol. Its other charges were started only there, and on another site its levels may differ.", "The remaining notes are on the crystal's structure and ground state.", "The gap in r²SCAN+rVV10 is typically 20 to 30% too narrow, by our tests.", "With spin–orbit coupling a gap in r²SCAN+rVV10 is usually too narrow, so it needn't be nearer the real one than the gap without."], "caution": "Some of these results are doubtful; see the notes after them.", "structure": {"cell": {"a": 8.472, "b": 14.67, "c": 8.472, "beta": 109.51}, "sites": [["Ba", "2a", 0, 0, 0], ["Ba", "4g", 0, 0.3315, 0], ["Ba", "4h", 0, 0.1661, 0.5], ["Sn", "2d", 0, 0.5, 0.5], ["Te", "4i", 0.2618, 0, 0.7429], ["Te", "8j", 0.2403, 0.34, 0.7414]], "relaxed_in": "r²SCAN+rVV10", "starting_structure": "a calculated one from the Alexandria database"}, "values": {"host_band_gap_eV": 2.3, "stable_charges": [3, 2, 1, -1], "transition_levels": [{"charges": "+3/+2", "above_valence_band_eV": 0.47, "below_conduction_band_eV": 1.83}, {"charges": "+2/+1", "above_valence_band_eV": 0.49, "below_conduction_band_eV": 1.81}, {"charges": "+1/-1", "above_valence_band_eV": 0.7, "below_conduction_band_eV": 1.6}]}, "ground_state": {"method": "r²SCAN+rVV10", "program": "our DFT code", "energy_above_hull_meV_per_atom": 37, "magnetic_order": "none"}, "notes_on_the_results": {"notes": ["VASP then ran HSE06 on six of the defect's structures and on the perfect cell, with the atoms held. Those are the states that were stable in r²SCAN or might become so, and the hybrid hasn't tested any other charge. The valence-band top is the perfect cell's highest level, moved by r²SCAN's step from its k-point to the true top, and the gap of 2.3 eV is HSE06's by our DFT code. These values leave out spin–orbit coupling, which narrows the ground state's gap by 0.13 eV.", "As the Fermi level rises through the gap, the defect's charge goes from +3 to +2, then +1, then −1. (+3/+2) lies 0.47 eV above the valence-band top and 1.83 eV below the conduction-band bottom. (+2/+1) lies 0.49 eV above the valence-band top and 1.81 eV below the conduction-band bottom. (+1/−1) lies 0.70 eV above the valence-band top and 1.60 eV below the conduction-band bottom. It takes more than one electron at once (negative U), and there the charge 0 lies 0.13 eV higher.", "Counting from the valence-band top, the study from r²SCAN+rVV10's energies, in the same gap, has (+3/0) at 0.44 eV; (0/−1) at 0.74 eV. That study's energy at a charge of 0 isn't plain r²SCAN's, whose self-interaction tends to spread a carrier. The trapped hole's energy is taken from its orbital, as calculated in the same structure without that carrier.", "At a charge of −1, it has 1 Sn at 2.06 Å and 3 Ba at 2.80 to 2.83 Å, where Te had 1 Sn at 3.33 Å and 5 Ba at 3.46 to 3.59 Å (of which 2 Ba are now 4.02 Å away), and lies 0.7 Å off the site, and one Sn atom has moved 1.5 Å towards the defect's site. At a charge of +1, it has 1 Te at 2.10 Å, 1 Sn at 2.13 Å and 1 Ba at 2.78 Å, where Te had 1 Sn at 3.33 Å and 5 Ba at 3.46 to 3.59 Å (of which 4 Ba are now 4.48 to 6.80 Å away), and lies 3.4 Å off the site. At a charge of +2, with one unpaired electron and 60% of the atoms' spin on one N and one Sn, it has 1 Te at 2.07 Å, 1 Sn at 2.15 Å and 1 Ba at 2.90 Å, where Te had 1 Sn at 3.33 Å and 5 Ba at 3.46 to 3.59 Å (of which 4 Ba are now 4.50 to 6.81 Å away), and lies 3.4 Å off the site. At a charge of +3, it has 1 Te at 2.08 Å, 1 Sn at 2.11 Å and 1 Ba at 3.00 Å, where Te had 1 Sn at 3.33 Å and 5 Ba at 3.46 to 3.59 Å (of which 4 Ba are now 4.28 to 6.81 Å away), and lies 3.2 Å off the site.", "With self-interaction taken out, the study in r²SCAN traps a hole 0.74 eV from the valence-band top, at a charge of 0. Methods can differ by half an eV or more on such a carrier, even on one structure.", "At a charge of +1, +2 and +3 it has moved so far that it is really an interstitial beside a vacancy. Only the nearest neighbours are listed, so longer bonds may be left out.", "The charge +2 is stable by only 0.01 eV, which is within this method's error, so it may not be stable at all."]}, "run_times": {"this_property": ["Our DFT code, r²SCAN single point, 2 runs (12 atoms): 12 s (3×3×3 k-mesh) and 26 s (84 k-points) on 4 vCPUs (AMD EPYC).", "Our DFT code, r²SCAN single point with band energies, 2 runs (12 atoms, 3×3×3 k-mesh): 12 s (bands at 37 k-points) and 16 s (bands at 52 k-points) on 16 vCPUs (AMD EPYC).", "Our DFT code, r²SCAN single point with band energies (12 atoms, 3×3×3 k-mesh, bands at 10 k-points): 16 s on 4 vCPUs (AMD EPYC).", "Our DFT code, HSE06 single point with band energies, 2 runs (12 atoms, 3×3×3 k-mesh): 2.9 min (bands at 1 k-point) and 3.9 min (bands at 4 k-points) on 16 vCPUs (AMD EPYC).", "Our DFT code, r²SCAN single point with band energies (12 atoms, 36 k-points, bands at 4 k-points): 23 s on 4 vCPUs (AMD EPYC).", "Our DFT code, r²SCAN DFPT Γ-point phonons, permittivity and Born charges with their ground state (12 atoms, 32 k-points, further k-points of its own for the field's response): 67 s on 16 vCPUs (AMD EPYC).", "Our DFT code, r²SCAN DFPT Γ-point phonons with their ground state (12 atoms, 5×5×5 k-mesh): 1.8 min on 16 vCPUs (AMD EPYC).", "pydefect, finite-size charge corrections, 28 runs: 2 to 3 s each on 4 vCPUs, summing to 61 s.", "Its runs, timed or not, include those on the perfect crystal, and the semilocal search for the defect's structures."]}}